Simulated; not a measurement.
{"formula": "NaMnF4", "space_group": "P2_1/c", "property": "magnetic ground state among collinear orders", "method": {"name": "r²SCAN+U (U = 1.7 eV on Mn)", "program": "dft", "known_error": "On oxides and halides with a U in our tests, it told rightly whether a magnet has a net moment or is an antiferromagnet in 158 of 184, missed measured ordered moments by 0.3 μB on average, and gave an order to 10 of 11 that really have none. Its competing phases and elements may have used one too. Put on one zero, their energies agreed within 0.13 meV per atom in nine of ten, but about one magnetic run in fifty ended in another state."}, "notes": ["The moments are spins alone, and a site's is that within a sphere whose radius is about 0.4 of its atom's shortest bond.", "A label such as F2 counts that element's sites, in the structure's order.", "In our tests on five chlorides and bromides, the gap in r²SCAN with a U was up to 1.5 eV too narrow. We have tested no fluoride, whose gap may be several eV too narrow."], "caution": "Some of these results are doubtful; see the notes after them.", "values": {"magnetic_order": "ferromagnetic", "kind_of_order_is_decided_in_this_method": false, "net_moment_μB_per_formula_unit": 4.0, "magnetisation_T": 0.6, "site_moments_μB": {"Mn": 3.28, "F2": 0.04}, "list_of_orders": [{"order": "parallel spins", "energy_meV_per_magnetic_atom": 0}, {"order": "spins opposed in none of the Mn–Mn pairs at 3.79 Å, none at 4.90 Å and all at 5.74 Å", "energy_meV_per_magnetic_atom": 0.1}, {"order": "spins opposed in 1/4 of the Mn–Mn pairs at 3.79 Å, half at 4.90 Å and none at 5.74 Å", "energy_meV_per_magnetic_atom": 2.6}, {"order": "spins opposed in half of the Mn–Mn pairs at 3.79 Å, all at 4.90 Å and none at 5.74 Å", "energy_meV_per_magnetic_atom": 4.9}, {"order": "spins opposed in all of the Mn–Mn pairs at 3.79 Å, none at 4.90 Å and all at 5.74 Å", "energy_meV_per_magnetic_atom": 10.0}]}, "measured": ["The measured magnetic order is antiferromagnetic, in a collinear pattern, down to 4 K, by neutron diffraction, on a powder (Molinier et al., Zeitschrift für Naturforschung B, 1991).", "The measured ordered moment of its Mn atoms is 3.52 μB, at a low temperature, by neutron diffraction, on a powder (Molinier et al., Zeitschrift für Naturforschung B, 1991).", "A real order can be non-collinear, or repeat over a longer distance than any of the few arrangements that are calculated.", "An ordered moment that is measured by neutrons includes the orbital part, and in an antiferromagnet is lowered by zero-point fluctuations of the spins, while a calculated one is the spin within a sphere.", "Measured: ordered moment 3.52 μB (for Mn, 4 K, neutron powder diffraction).", "Measured: ordered moment 3.52 μB (for Mn, neutron diffraction)."], "structure": {"cell": {"a": 5.739, "b": 4.896, "c": 5.793, "beta": 108.79}, "sites": [["Na", "2a", 0, 0, 0], ["Mn", "2d", 0.5, 0, 0.5], ["F", "4e", 0.1943, 0.1551, 0.3854], ["F", "4e", 0.3762, 0.7331, 0.6629]], "relaxed_in": "r²SCAN+U (U = 1.7 eV on Mn)", "starting_structure": "a measured one from the Crystallography Open Database"}, "ground_state": {"method": "r²SCAN+U", "program": "dft", "energy_above_hull_meV_per_atom": 0}, "notes_on_the_results": {"notes": ["By their coarse meshes of k-points, the list's energies can be several meV off.", "The magnetic order is undecided, since the lowest states are too close to rank with confidence. One of them has opposed spins and no net moment, and the values are for another.", "This is the lowest state found from 11 collinear starts. The list's distances and energies, per Mn, are from rougher runs with fewer k-points, on the structure relaxed from parallel spins. With the full k-points, and relaxed only where that promised a gain, the best other state lies 0.1 meV per Mn higher. The gap depends on the order: in r²SCAN+U and on the same k-points, another state, with opposed spins and no net moment, has a gap that is 0.06 eV wider. In the rougher runs, an opposed order at +2.6 meV per Mn has a gap in r²SCAN+U that is 0.13 eV wider than parallel spins'. The list leaves out further states, from +4.9 up.", "The electrons with a U may settle in several states, and this is the lowest that a search found in this cell."]}}